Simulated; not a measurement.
{"material": "amorphous SiO₂/largely crystalline HfO₂ with an oxide layer of Y, at 10.9×10¹⁴ cations/cm²", "family": "thinner and thicker dipole layers between amorphous silica and largely crystalline hafnia", "design": {"dopant": "Y", "codopant": null, "share": 50, "cations": 12}, "added_cations_1e14_per_cm2": {"Y": 10.88}, "method": "Learned potentials made this structure. NEP89 quenched the two films, and PET-MAD relaxed them, and then, with every mass set to 25 u, melted the middle of the stack at 5000 K, held it at 3200 K for 4.5 ps, cooled it to 1400 K in 9 ps and then to 100 K, and relaxed it. r²SCAN at 500 eV (PAW, Γ point, dipole correction) then relaxed it for up to 12 steps, towards 0.12 eV/Å. Atoms tagged 0 stayed where the potentials put them, and those tagged 2 moved as one body. The undoped stacks' and crystalline oxides' values were calculated beforehand in the DFT code, with the same PAW files. A threshold shift is the vacuum step of a blank, which is the same stack with a layer of HfO₂, less this stack's. The blank's layer has as many cations as this one. What HSE06 adds to the blank is taken from a blank with eight. No cell was tested for whether bonds still join the silica to the hafnia.", "check_against_measurements": "At this dose the method failed its check. With La, Al and Y, mean shifts from the blank were 0.37 V off, where predicting no shift gives 0.29, though the three came out in the measured order. From the stack with no layer, which wasn't the check's zero, they were 0.20 V off. The measured values were interpolated or scaled from other doses, and the other elements and quantities are unchecked at this one. Measured with Y alone, in other stacks: −0.14 V for 0.1 nm of its oxide, and −0.22 V for 0.7 nm (Zheng et al., IEEE Transactions on Electron Devices, 2022).", "limits": "There is no silicon channel, gate metal or fixed charge, and the layer was put at the interface by hand. The potentials have no explicit long-range electrostatics. PET-MAD's energies favour large dipoles more than r²SCAN's do, so it probably exaggerates differences between layers. The slab's free faces can set its gap. The melt's height is fixed by an assumed volume for each oxide, which the added thickness mostly repeats.", "note": "This is one small glass. Its step scatters from glass to glass by 0.6 to 1.2 V, depending on the layer, so only the mean of many is a prediction. A state's shares are as the DFT code divides it among the atoms, and another division would give other shares.", "zero_of_the_shifts": "The blank only adds HfO₂ to HfO₂, which should shift nothing, yet its vacuum step lies 0.41 ± 0.05 V from that of the stack with no layer, for an unknown cause. So the zero of these shifts is unsure by about that much, and those from the blank were mostly more negative than the measured ones.", "threshold_shift_of_all_cells_V": {"mean": -0.667, "standard_error": 0.079, "cells": 128, "mean_from_the_stack_with_no_layer": -0.257}, "r2SCAN": {"vacuum_step_hafnia_less_silica_eV": -2.394, "slab_gap_eV": 3.383, "highest_filled_state_shares": {"O": 0.95, "Si": 0.02, "Hf": 0.0, "Y": 0.02}, "lowest_empty_state_shares": {"O": 0.4, "Si": 0.0, "Hf": 0.6, "Y": 0.0}, "threshold_shift_V": 0.538, "largest_force_left_eV_per_angstrom": 0.118, "dopants": {"Y": {"effective_coordination_number": 5.06, "oxygen_bond_angstrom": 2.264, "share_of_its_oxygens_on_Si": 0.55, "share_of_its_oxygens_on_Hf": 0.5}}, "Si_O_Si_bridges": 36, "oxygens_on_one_Si": 24, "O_O_bonds": 0}, "structure_from_the_learned_potentials": {"cell_angstrom": [10.5, 10.5, 31.0], "elements": "O O Si O O Si O Si Si O O O Si O O O O O O O O O O Si O O O O O Si Si O Si Si O O O O Si O O O O Si Si O Si Si Si O O Si Si O Si O O O Si O O O Si O Si O O Si O O O Si O O Hf O O O Hf O Hf O O O O O O Hf O O Hf O O O O O Hf O Hf O Hf O Hf O Hf Hf O Hf Hf Hf O Hf O O Hf O O Hf O Hf O Hf O O O O O O O O Hf Hf O Hf O O O O Hf O Hf O O O O Y Y Y O O O O Y O O O O O O Y O O O O Y Y Y Y O O O Y Y Y", "tags": "101110010000011110111100011001100101111000100010100000101101001000011010121221211211122112111121122211222212222121212122112212211112111222211212111111111111111111111111111111", "positions_angstrom": [[6.922, 6.615, 11.498], [4.267, 9.809, 9.034], [3.125, 6.673, 15.844], [2.046, 10.391, 17.722], [2.465, 9.12, 10.696], [1.011, 0.326, 6.987], [6.202, 9.382, 7.113], [3.189, 9.21, 12.149], [4.406, 6.244, 7.455], [1.91, 1.123, 5.885], [3.037, 5.492, 7.846], [6.726, 3.792, 5.426], [10.164, 8.204, 6.874], [8.491, 3.417, 11.825], [1.411, 0.041, 15.062], [2.447, 1.192, 10.38], [6.775, 1.431, 11.194], [7.624, 4.59, 7.844], [1.239, 6.582, 10.044], [6.724, 2.589, 15.355], [0.608, 9.6, 19.854], [1.82, 5.702, 16.245], [8.337, 10.475, 8.104], [10.288, 6.881, 9.415], [7.386, 8.302, 9.152], [1.919, 4.064, 9.608], [7.822, 9.087, 11.646], [5.408, 3.419, 7.707], [9.9, 5.67, 8.409], [2.578, 9.423, 14.82], [6.024, 4.049, 15.373], [10.489, 1.35, 7.692], [3.357, 1.663, 6.412], [1.734, 5.202, 10.757], [8.288, 2.269, 6.772], [0.534, 4.881, 11.823], [3.446, 6.183, 14.325], [2.984, 8.95, 19.575], [7.714, 7.813, 10.703], [9.252, 4.658, 5.922], [2.946, 2.609, 7.693], [0.332, 9.541, 6.261], [6.844, 4.771, 16.631], [2.288, 4.052, 8.021], [7.985, 3.82, 6.454], [8.599, 2.178, 9.408], [7.648, 2.654, 10.684], [4.647, 9.438, 7.493], [2.753, 10.295, 9.589], [0.233, 6.815, 6.239], [1.908, 10.267, 8.211], [6.268, 4.406, 8.697], [8.918, 1.454, 8.01], [4.84, 5.424, 6.089], [3.76, 2.83, 17.039], [10.433, 8.205, 8.488], [2.235, 8.104, 15.776], [0.684, 0.749, 12.45], [7.622, 9.087, 7.767], [9.208, 7.012, 10.624], [4.16, 0.255, 6.64], [5.475, 5.844, 8.664], [2.13, 1.362, 12.046], [4.175, 7.852, 7.246], [10.364, 5.351, 6.877], [8.543, 8.26, 6.714], [1.026, 4.237, 7.02], [1.648, 9.142, 18.606], [6.071, 4.971, 14.042], [4.233, 2.712, 5.496], [3.461, 0.319, 12.456], [5.255, 3.833, 6.111], [8.187, 0.632, 21.529], [6.741, 0.654, 25.514], [6.974, 2.345, 21.403], [6.744, 4.154, 25.524], [1.49, 0.652, 25.515], [0.39, 0.602, 21.907], [2.785, 9.395, 25.146], [8.139, 7.691, 21.473], [7.129, 5.903, 21.432], [9.511, 2.402, 23.755], [5.678, 0.614, 21.818], [7.365, 0.819, 17.328], [8.364, 2.402, 19.726], [9.182, 7.654, 25.567], [6.789, 5.901, 23.562], [4.511, 4.327, 20.151], [5.523, 2.546, 19.952], [6.786, 9.404, 23.557], [1.733, 5.91, 21.463], [2.992, 7.711, 21.822], [9.835, 1.882, 15.499], [5.653, 7.594, 21.928], [6.79, 2.41, 23.56], [2.345, 2.79, 12.771], [9.56, 4.084, 20.136], [1.538, 5.898, 23.562], [2.788, 2.398, 25.148], [6.742, 7.655, 25.516], [7.045, 9.413, 21.368], [5.619, 4.3, 21.878], [8.037, 9.401, 25.141], [4.258, 9.397, 23.755], [0.124, 0.652, 24.041], [8.038, 2.4, 25.145], [5.639, 9.189, 19.852], [8.038, 5.901, 25.147], [2.786, 5.896, 25.15], [0.123, 7.651, 24.041], [3.931, 7.648, 25.572], [0.851, 1.144, 16.616], [3.936, 4.146, 25.574], [9.9, 0.695, 17.977], [5.372, 7.648, 24.044], [0.488, 7.633, 21.774], [4.26, 5.898, 23.762], [9.634, 0.736, 20.044], [1.489, 7.648, 25.517], [0.127, 4.151, 24.045], [0.395, 4.164, 21.919], [1.807, 9.392, 21.518], [9.182, 0.648, 25.566], [9.509, 9.402, 23.749], [5.724, 6.051, 19.754], [3.93, 0.643, 25.568], [1.54, 2.408, 23.561], [2.862, 0.708, 21.069], [0.521, 2.407, 19.941], [3.149, 5.989, 19.915], [4.38, 7.6, 20.362], [5.377, 4.15, 24.049], [2.914, 3.92, 21.305], [1.695, 2.325, 21.523], [6.605, 8.857, 16.76], [4.262, 2.401, 23.761], [1.536, 9.399, 23.558], [9.186, 4.149, 25.568], [5.372, 0.648, 24.042], [8.351, 5.696, 19.786], [8.372, 9.573, 17.347], [1.493, 4.151, 25.523], [8.439, 9.532, 19.525], [9.51, 5.901, 23.758], [4.629, 8.457, 12.206], [1.519, 4.665, 18.088], [10.422, 7.262, 15.983], [8.941, 5.367, 12.436], [6.557, 3.813, 10.137], [2.228, 8.728, 13.359], [0.53, 5.637, 19.859], [4.467, 1.442, 17.422], [6.494, 6.758, 17.473], [9.573, 9.311, 15.702], [10.152, 5.844, 14.271], [3.029, 5.447, 11.72], [4.338, 6.733, 16.887], [4.069, 9.916, 15.03], [9.954, 3.993, 18.022], [5.892, 0.382, 15.771], [2.123, 2.721, 16.739], [4.436, 3.691, 15.838], [8.134, 4.071, 21.683], [8.741, 7.452, 17.59], [1.775, 4.706, 13.647], [4.932, 6.218, 12.582], [6.178, 10.291, 12.3], [8.327, 2.719, 16.989], [0.896, 7.832, 18.088], [3.628, 3.777, 18.381], [7.308, 0.117, 14.069], [4.522, 0.585, 19.583], [9.59, 0.335, 13.925], [9.622, 7.513, 19.731]]}, "structure_after_r2SCAN": {"cell_angstrom": [10.5, 10.5, 31.0], "elements": "O O Si O O Si O Si Si O O O Si O O O O O O O O O O Si O O O O O Si Si O Si Si O O O O Si O O O O Si Si O Si Si Si O O Si Si O Si O O O Si O O O Si O Si O O Si O O O Si O O Hf O O O Hf O Hf O O O O O O Hf O O Hf O O O O O Hf O Hf O Hf O Hf O Hf Hf O Hf Hf Hf O Hf O O Hf O O Hf O Hf O Hf O O O O O O O O Hf Hf O Hf O O O O Hf O Hf O O O O Y Y Y O O O O Y O O O O O O Y O O O O Y Y Y Y O O O Y Y Y", "tags": "101110010000011110111100011001100101111000100010100000101101001000011010121221211211122112111121122211222212222121212122112212211112111222211212111111111111111111111111111111", "positions_angstrom": [[6.983, 6.595, 11.459], [4.267, 9.809, 9.034], [3.271, 6.413, 15.655], [2.064, 10.108, 17.372], [2.372, 9.012, 10.528], [1.011, 0.326, 6.987], [6.202, 9.382, 7.113], [3.168, 8.95, 11.93], [4.406, 6.244, 7.455], [1.91, 1.123, 5.885], [3.037, 5.492, 7.846], [6.726, 3.792, 5.426], [10.164, 8.204, 6.874], [8.447, 3.234, 11.845], [1.611, -0.251, 14.752], [2.503, 1.146, 10.36], [6.658, 1.356, 11.047], [7.624, 4.59, 7.844], [1.228, 6.535, 10.055], [6.788, 2.274, 15.103], [0.724, 9.267, 19.478], [1.95, 5.408, 15.913], [8.337, 10.475, 8.104], [10.288, 6.881, 9.415], [7.386, 8.302, 9.152], [1.875, 3.999, 9.577], [7.93, 9.089, 11.607], [5.408, 3.419, 7.707], [9.9, 5.67, 8.409], [2.711, 9.084, 14.546], [6.109, 3.739, 15.079], [10.489, 1.35, 7.692], [3.357, 1.663, 6.412], [1.696, 5.127, 10.713], [8.288, 2.269, 6.772], [0.533, 4.724, 11.774], [3.668, 5.964, 14.158], [3.112, 8.622, 19.154], [7.771, 7.8, 10.684], [9.252, 4.658, 5.922], [2.946, 2.609, 7.693], [0.332, 9.541, 6.261], [6.898, 4.456, 16.353], [2.288, 4.052, 8.021], [7.985, 3.82, 6.454], [8.599, 2.178, 9.408], [7.594, 2.582, 10.652], [4.647, 9.438, 7.493], [2.752, 10.262, 9.552], [0.233, 6.815, 6.239], [1.908, 10.267, 8.211], [6.268, 4.406, 8.697], [8.918, 1.454, 8.01], [4.84, 5.424, 6.089], [3.788, 2.505, 16.651], [10.433, 8.205, 8.488], [2.381, 7.833, 15.581], [0.658, 0.543, 12.265], [7.622, 9.087, 7.767], [9.239, 6.994, 10.631], [4.16, 0.255, 6.64], [5.475, 5.844, 8.664], [2.12, 1.163, 11.995], [4.175, 7.852, 7.246], [10.364, 5.351, 6.877], [8.543, 8.26, 6.714], [1.026, 4.237, 7.02], [1.757, 8.821, 18.225], [6.196, 4.684, 13.769], [4.233, 2.712, 5.496], [3.41, 0.046, 12.356], [5.255, 3.833, 6.111], [8.325, 0.301, 21.165], [6.89, 0.297, 25.097], [7.1, 2.005, 20.988], [6.893, 3.796, 25.107], [1.638, 0.294, 25.097], [0.538, 0.262, 21.508], [2.934, 9.037, 24.728], [8.263, 7.34, 21.094], [7.248, 5.559, 21.023], [9.66, 2.044, 23.338], [5.813, 0.26, 21.392], [7.347, 0.471, 17.136], [8.483, 2.063, 19.352], [9.331, 7.296, 25.149], [6.938, 5.543, 23.145], [4.635, 3.973, 19.735], [5.657, 2.202, 19.528], [6.935, 9.046, 23.14], [1.873, 5.564, 21.054], [3.135, 7.381, 21.399], [9.821, 1.524, 15.153], [5.773, 7.234, 21.508], [6.939, 2.053, 23.143], [2.363, 2.536, 12.805], [9.678, 3.747, 19.755], [1.686, 5.54, 23.145], [2.937, 2.04, 24.731], [6.89, 7.298, 25.098], [7.187, 9.07, 20.947], [5.748, 3.936, 21.466], [8.186, 9.043, 24.723], [4.406, 9.039, 23.338], [0.272, 0.294, 23.623], [8.187, 2.042, 24.727], [5.78, 8.828, 19.431], [8.187, 5.543, 24.73], [2.935, 5.538, 24.732], [0.272, 7.293, 23.624], [4.08, 7.29, 25.155], [0.886, 0.832, 16.2], [4.085, 3.789, 25.157], [9.938, 0.376, 17.607], [5.521, 7.291, 23.627], [0.629, 7.286, 21.375], [4.409, 5.541, 23.344], [9.76, 0.401, 19.668], [1.638, 7.29, 25.1], [0.275, 3.794, 23.628], [0.534, 3.803, 21.516], [1.957, 9.055, 21.109], [9.331, 0.291, 25.148], [9.658, 9.044, 23.332], [5.853, 5.686, 19.361], [4.079, 0.285, 25.15], [1.689, 2.05, 23.144], [3.006, 0.366, 20.653], [0.65, 2.064, 19.535], [3.278, 5.631, 19.532], [4.505, 7.251, 19.924], [5.526, 3.793, 23.631], [3.055, 3.566, 20.909], [1.837, 1.978, 21.103], [6.709, 8.524, 16.38], [4.411, 2.043, 23.344], [1.685, 9.041, 23.141], [9.334, 3.792, 25.151], [5.52, 0.291, 23.625], [8.479, 5.363, 19.395], [8.439, 9.278, 17.018], [1.642, 3.793, 25.106], [8.556, 9.197, 19.193], [9.659, 5.543, 23.341], [4.626, 8.244, 11.882], [1.592, 4.321, 17.715], [10.527, 7.062, 15.685], [8.926, 5.197, 12.374], [6.556, 3.824, 10.151], [2.273, 8.342, 13.129], [0.643, 5.291, 19.484], [4.466, 1.104, 17.025], [6.634, 6.445, 17.149], [9.629, 9.083, 15.351], [10.166, 5.611, 14.152], [3.025, 5.285, 11.64], [4.414, 6.459, 16.776], [4.24, 9.478, 14.676], [10.04, 3.642, 17.658], [5.922, 0.052, 15.522], [2.161, 2.424, 16.315], [4.504, 3.392, 15.497], [8.262, 3.73, 21.298], [8.863, 7.191, 17.259], [1.856, 4.491, 13.55], [5.003, 6.008, 12.364], [6.066, 10.155, 12.075], [8.385, 2.348, 16.701], [1.024, 7.477, 17.768], [3.667, 3.401, 18.024], [7.222, -0.081, 13.811], [4.67, 0.237, 19.157], [9.428, 0.027, 13.518], [9.757, 7.182, 19.375]]}, "run_times": ["melt and quench of 2 cells with the learned potential PET-MAD, 64 runs (174 atoms): 2,222 to 5,512 s each on 4 vCPUs (AMD EPYC, Intel Xeon).", "r²SCAN relaxation, 128 runs (174 atoms): 111 to 937 s each on 16 vCPUs (AMD EPYC, Intel Xeon).", "HSE06 single point, 4 runs (174 atoms): 446 to 554 s each on 16 vCPUs (AMD EPYC)."]}